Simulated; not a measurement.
{"formula": "BaGaN", "space_group": "C2/m", "property": "electric field gradients and quadrupole couplings", "method": {"name": "r²SCAN", "program": "dft", "known_error": "In our tests on 74 crystals, none a known magnet or with a U, 83 quadrupole couplings lay typically 10% from the measured ones, but small ones can be far off, and in four salts with nearly degenerate d orbitals Fe's Mössbauer splittings were mostly 1.6 to 3 times too large."}, "notes": ["The gradients are for atoms at rest. Vzz is the tensor's principal value of largest size. A coupling is the size of eQVzz/h, for the isotope's tabulated quadrupole moment Q (Stone, IAEA, INDC(NDS)-0833, 2021).", "The gradients are those of the magnetic state, whose order, uneven filling of the orbitals or slight distortion can give a site a gradient or an asymmetry that the structure's symmetry forbids. Where it makes a site's atoms differ, the largest is given. An NQR line leaves out the hyperfine field of that order, which would split it."], "caution": "Some of these results are doubtful; see the notes after them.", "structure": {"cell": {"a": 7.66, "b": 4.307, "c": 8.79, "beta": 102.98}, "sites": [["Ba", "4i", 0.0803, 0, 0.3043], ["Ga", "4i", 0.3347, 0, 0.9997], ["N", "4i", 0.4205, 0, 0.4646]], "relaxed_in": "r²SCAN", "starting_structure": "a calculated one from the Alexandria database"}, "values": {"sites": {"Ba": {"Vzz_1e21_V_per_m2": -9.91, "asymmetry": 0.32, "isotope": "137Ba", "quadrupole_coupling_size_MHz": 56.6, "highest_NQR_line_MHz": 28.8}, "Ga": {"Vzz_1e21_V_per_m2": 4.44, "asymmetry": 0.13, "Vzz_axis": "at 89° to its shortest bond (to Ga)", "isotope": "69Ga", "quadrupole_coupling_size_MHz": 18.4, "highest_NQR_line_MHz": 9.21}, "N": {"Vzz_1e21_V_per_m2": -1.31, "asymmetry": 0.59, "isotope": "14N", "quadrupole_coupling_size_MHz": 0.649, "highest_NQR_line_MHz": 0.582}}}, "ground_state": {"method": "r²SCAN", "program": "dft", "energy_above_hull_meV_per_atom": 53, "magnetic_order": "antiferromagnetic"}, "notes_on_the_results": {"notes": ["By Löwdin's projections, Ga's p orbital along the axis of Vzz holds 0.76 electrons, and the two across it 0.74 each on average. These counts move charge from anions to cations, so they compare only between sites with like neighbours, and to about 0.03 electron. In our tests an imbalance of under 0.2 electron followed the gradient poorly.", "At Ba and N, a coarser mesh of k-points may change the gradient by up to a quarter, or by 0.04 × 10²¹ V/m² where it is small.", "The remaining notes are on the crystal's structure and ground state.", "Learned potentials relaxed some other structures of this formula and put them higher, and DFT didn't calculate them, so one may still be lower.", "Only some starts reach its moments, and DFT often gives such a metal moments that the real one lacks, so this one's may not be real."]}, "run_times": {"this_property": ["r²SCAN single point with electric field gradients, 2 runs (12 atoms, spin-polarised): 26 s (320 k-points) and 44 s (672 k-points) on 16 vCPUs (AMD EPYC).", "r²SCAN single point (12 atoms, 320 k-points, spin-polarised): 28 s on 16 vCPUs (AMD EPYC).", "Together these used 26 vCPU-minutes."]}}